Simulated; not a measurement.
{"formula": "AgAsS2", "space_group": "R-3", "property": "Raman spectrum", "method": {"name": "harmonic modes at Γ, from force constants, Born charges and Raman tensors by perturbation theory in r²SCAN, with Placzek's formula for a powder's areas at 532 nm and 300 K, off resonance", "program": "The DFT code, with our own scripts for the modes, their symmetries and their areas", "known_error": "In our tests on 40 insulators, half of 110 measured Raman lines were met within 1.4%, and nine in ten within 7%; the line of largest area was the one that is measured strongest in 8 of 10 crystals (whose spectra we took from memory), and no efficiency was set against a measured one."}, "notes": ["Strongest means of largest area. Widths aren't calculated, and a narrow line may stand taller.", "Only a few kinds of bond are examined in naming a mode's motion, so it may also stretch others.", "The remaining notes are on the crystal's structure and ground state.", "r²SCAN puts Cu's and Ag's filled d levels too high, so such a compound's gap is typically 0.6 to 1.1 eV too narrow, and can close."], "caution": "Some of these results are doubtful; see the notes after them.", "structure": {"cell": {"a": 13.924, "c": 9.473}, "sites": [["Ag", "18f", -0.0013, 0.4144, 0.1805], ["As", "18f", 0.0443, 0.8801, 0.7995], ["S", "18f", 0.0244, 0.5839, 0.329], ["S", "18f", 0.0424, 0.8811, 0.3161]], "relaxed_in": "r²SCAN", "starting_structure": "a measured one from the Crystallography Open Database"}, "values": {"lines_allowed_by_symmetry": 24, "strongest_line_cm-1": 374, "strongest_line_percent_of_area": 29, "strongest_line_efficiency_1e-9_per_cm_per_sr": 7100, "total_efficiency_1e-9_per_cm_per_sr": 24000, "lines": [{"frequency_cm-1": 33, "symmetry": "Ag", "area_percent_of_strongest": null, "kinetic_energy_and_motion": "Ag 75%"}, {"frequency_cm-1": 41, "symmetry": "Eg", "area_percent_of_strongest": null, "kinetic_energy_and_motion": "Ag 67%, As 18%"}, {"frequency_cm-1": 45, "symmetry": "Ag", "area_percent_of_strongest": null, "kinetic_energy_and_motion": "Ag 78%"}, {"frequency_cm-1": 47, "symmetry": "Eg", "area_percent_of_strongest": null, "kinetic_energy_and_motion": "Ag 85%"}, {"frequency_cm-1": 48, "symmetry": "Ag", "area_percent_of_strongest": null, "kinetic_energy_and_motion": "Ag 77%"}, {"frequency_cm-1": 62, "symmetry": "Eg", "area_percent_of_strongest": 2, "kinetic_energy_and_motion": "Ag 73%, As 18%"}, {"frequency_cm-1": 83, "symmetry": "Ag", "area_percent_of_strongest": "<1", "kinetic_energy_and_motion": "Ag 45%, As 38%, S 17%"}, {"frequency_cm-1": 84, "symmetry": "Eg", "area_percent_of_strongest": 6, "kinetic_energy_and_motion": "As 43%, Ag 29%, S 28%"}, {"frequency_cm-1": 98, "symmetry": "Eg", "area_percent_of_strongest": 17, "kinetic_energy_and_motion": "As 58%, S 28%"}, {"frequency_cm-1": 103, "symmetry": "Ag", "area_percent_of_strongest": 2, "kinetic_energy_and_motion": "As 71%, S 19%"}, {"frequency_cm-1": 128, "symmetry": "Eg", "area_percent_of_strongest": 25, "kinetic_energy_and_motion": "As 62%, S 23%, Ag 15%; bends As₃S₆ groups"}, {"frequency_cm-1": 134, "symmetry": "Ag", "area_percent_of_strongest": 18, "kinetic_energy_and_motion": "As 67%, S 33%; bends As₃S₆ groups"}, {"frequency_cm-1": 164, "symmetry": "Eg", "area_percent_of_strongest": 9, "kinetic_energy_and_motion": "S 88%; bends As₃S₆ groups"}, {"frequency_cm-1": 184, "symmetry": "Ag", "area_percent_of_strongest": 39, "kinetic_energy_and_motion": "S 88%; bends As₃S₆ groups"}, {"frequency_cm-1": 184, "symmetry": "Eg", "area_percent_of_strongest": 25, "kinetic_energy_and_motion": "S 88%; bends As₃S₆ groups"}, {"frequency_cm-1": 211, "symmetry": "Eg", "area_percent_of_strongest": 5, "kinetic_energy_and_motion": "S 89%; bends As₃S₆ groups"}, {"frequency_cm-1": 213, "symmetry": "Ag", "area_percent_of_strongest": "<1", "kinetic_energy_and_motion": "S 87%; bends As₃S₆ groups"}, {"frequency_cm-1": 236, "symmetry": "Ag", "area_percent_of_strongest": 8, "kinetic_energy_and_motion": "S 93%; bends As₃S₆ groups"}, {"frequency_cm-1": 270, "symmetry": "Ag", "area_percent_of_strongest": 10, "kinetic_energy_and_motion": "S 80%, As 20%; stretches As–S antisymmetrically"}, {"frequency_cm-1": 305, "symmetry": "Eg", "area_percent_of_strongest": 57, "kinetic_energy_and_motion": "S 76%, As 24%; stretches As–S"}, {"frequency_cm-1": 349, "symmetry": "Eg", "area_percent_of_strongest": 3, "kinetic_energy_and_motion": "S 73%, As 27%; stretches As–S"}, {"frequency_cm-1": 355, "symmetry": "Ag", "area_percent_of_strongest": 13, "kinetic_energy_and_motion": "S 78%, As 22%; stretches As–S symmetrically"}, {"frequency_cm-1": 374, "symmetry": "Ag", "area_percent_of_strongest": 100, "kinetic_energy_and_motion": "S 71%, As 29%; stretches As–S"}, {"frequency_cm-1": 382, "symmetry": "Eg", "area_percent_of_strongest": 1, "kinetic_energy_and_motion": "S 77%, As 23%; stretches As–S"}], "optical_modes_by_where_symmetry_allows_them": {"Raman": "12Ag + 12Eg", "infrared": "11Au + 11Eu"}, "mean_electronic_permittivity": 7.74}, "ground_state": {"method": "r²SCAN", "program": "dft", "energy_above_hull_meV_per_atom": 0, "magnetic_order": "none"}, "notes_on_the_results": {"notes": ["Its lines under 50 cm⁻¹ aren't counted among the strongest, in the shares or in the efficiencies. They lie close to the laser's own line, and their areas go nearly as the inverse square of an unsure frequency. As calculated, and in percent of the strongest line above 50 cm⁻¹, those areas are 40 at 33, 2 at 41, 15 at 45, 15 at 47 and 2 at 48 cm⁻¹.", "In the vibration at 374 cm⁻¹, with the largest move of an atom taken as 0.1 Å, the first-order changes of length include +0.04 to +0.14 Å for As–S (2.23 to 2.32 Å long, and changing most at 2.23) and −0.04 to −0.01 Å for Ag–S (2.61 to 3.07 Å long, and changing most at 2.62).", "For the three strongest lines above 50 cm⁻¹, the sites with at least 15% of the kinetic energy are: S1 (57%) and As (29%) in the Ag line at 374 cm⁻¹; S2 (68%) and As (24%) in the Eg line at 305 cm⁻¹; S1 (85%) in the Ag line at 184 cm⁻¹. An element's sites are numbered in the structure's order.", "With a least direct gap of only 1.83 eV in r²SCAN, the Raman strengths are rough, and in our test a gap of 1.2 eV gave ZnO the wrong strongest line. They grow fast as a gap narrows, so any error in the gap shows in them, and a laser of 2.33 eV that is near the real gap, or above it, gives other strengths, by resonance.", "A separate calculation of its harmonic spectrum, by frozen waves, found no imaginary mode at its own wavevectors."]}, "run_times": {"this_property": ["r²SCAN DFPT Γ-point phonons, permittivity and Born charges with their ground state (24 atoms, 28 k-points, further k-points of its own for the field's response): 2.4 min on 16 vCPUs (AMD EPYC).", "r²SCAN DFPT Raman tensors and χ⁽²⁾ with their ground state (24 atoms, 3×3×3 k-mesh, 4×4×4 k-mesh for the density and further k-points of its own for the field's response): 6.3 min on 16 vCPUs (AMD EPYC).", "Together these used 2.3 vCPU-hours."]}}